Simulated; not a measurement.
{"formula": "Fe7Ni", "space_group": "Im-3m", "property": "optical response and colour of a metal", "method": {"name": "r²SCAN", "program": "dft", "known_error": "In our tests on 21 metals, its reflectance near 633 nm missed the measured one by 4 percentage points in the median, but by 19 to 28 in copper, TiN and AuAl₂, and in an earlier test by 38 in VN."}, "notes": ["The spectrum is that of independent particles, without local fields or spin–orbit coupling. The free electrons' damping isn't calculated, but taken as 0.1 eV. The transitions between bands are smeared by 0.1 eV, and their lifetimes, which would smooth peaks and dips, are left out.", "A reflectance is a flat surface's at normal incidence, and the colour is that of its mirror reflection in daylight. They and ε are means over polarisations. The film is free-standing and has that mean ε, and the sunlight is AM1.5G. The sphere is far smaller than the wavelength, and a value for a range is a mean over photon energy.", "These are the figures of the magnetic order that is given, and can change much with that order. The plasma energy and colour can be far off if the moments are false.", "The lowest plasmon is taken as the first energy at which ε₁ rises through zero with an ε₂ under 2, or under 5 if that zero is sharp. The strongest peak of energy loss can lie far higher.", "The remaining notes are on the crystal's structure and ground state.", "r²SCAN puts the magnetic metals Cr, Fe and Co too low in energy beside many of their compounds, so one that has been made can seem unstable, most of all where that element is among its competing phases.", "r²SCAN can give a metal moments that are too large, or that the real one lacks, and can choose the wrong order."], "structure": {"cell": {"a": 5.706}, "sites": [["Fe", "6b", 0, 0.5, 0.5], ["Fe", "8c", 0.25, 0.25, 0.25], ["Ni", "2a", 0, 0, 0]], "relaxed_in": "r²SCAN", "starting_structure": "a calculated one from the Open Quantum Materials Database"}, "values": {"unscreened_plasma_energy_of_free_electrons_eV": 5.92, "lowest_plasmon_eV": 7.11, "interband_onset_eV": null, "reflectance_percent": {"450 nm": 52, "550 nm": 56, "633 nm": 57, "650 nm": 58}, "permittivity_at_633_nm": {"ε1": -3.7, "ε2": 19}, "interband_ε2": {"0.5 eV": 53, "0.75 eV": 36, "1 eV": 25, "1.25 eV": 28, "1.5 eV": 21, "2 eV": 19, "3 eV": 15, "5 eV": 6.0}, "plasmonic_quality_−ε1/ε2_at_633_nm": 0.19, "colour_CIELAB": {"L*": 79, "a*": 0, "b*": 4, "C*": 4}, "sunlight_absorbed_by_an_opaque_piece_percent": 37, "daylight_through_a_10_nm_film_percent": 24, "absorption_of_a_small_sphere_in_water_um2_per_um3": {"400 to 700 nm": 15, "700 to 1350 nm": 5.3}, "mean_interband_ε2_from_800_to_2500_nm": 31}, "ground_state": {"method": "r²SCAN", "program": "dft", "energy_above_hull_meV_per_atom": 2, "magnetic_order": "ferromagnetic"}, "notes_on_the_results": {"notes": ["With the transitions between bands, the lowest plasmon lies at 7.11 eV, where the mean ε₁ rises through zero and ε₂, with the free electrons' part, is 2.5. With such a loss a zero counts only if its width is under a fifth of its energy, and this one's width is 1.22 eV.", "Up to 8 eV, the mean ε₂ of the transitions between bands has local peaks of 18 at 3.7 eV and 5.7 at 7.6 eV. It is already over 1 at 0.3 eV, the lowest energy that is looked at, so no onset is given. A clear window, in which it stays under 1 just above the plasmon, is looked for only where the plasmon lies under 5 eV.", "The absorption of a small sphere of it in water has no strong, clear peak between 0.5 and 5 eV, but rises to 89 μm² per μm³ by 5 eV. The sphere's plasmon needs ε₁ near −3.5 and a small ε₂."]}, "run_times": {"this_property": ["r²SCAN single point with independent-particle optics (8 atoms, 10×10×10 k-mesh, 71 empty bands, spin-polarised): 11 min on 4 vCPUs (AMD EPYC)."]}}